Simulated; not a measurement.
{"formula": "Rb2TeBr6", "space_group": "Fm-3m", "property": "band gap under pressure", "method": {"name": "r²SCAN+rVV10, from cells of slightly less and more volume with the shape and atoms relaxed, at 0 K", "program": "dft", "known_error": "In our tests of r²SCAN on nine mostly stiff crystals without moments, the gap's dE/d ln V was on average 1.0 eV from the measured one and its dE/dP 7 meV per GPa, though a soft crystal's error per GPa can be many times that."}, "notes": ["The slopes leave out spin–orbit coupling, which can change them.", "The remaining notes are on the crystal's structure and ground state.", "The gap of a halide in r²SCAN+rVV10 is typically 25 to 35% too narrow, by our tests."], "values": {"gap_slope_with_pressure_meV_per_GPa": -133, "gap_slope_with_log_volume_eV": 2.23, "least_direct_gap_slope_with_log_volume_eV": 1.22, "hydrostatic_bulk_modulus_GPa": 16.8}, "measured": ["The measured bulk modulus is 15.2 GPa, by x-ray diffraction under pressure, on a powder (Mukherjee et al., arXiv:2511.02311, 2025).", "A bulk modulus that is fitted to volumes under pressure depends on how fast the fit lets it rise with pressure, and can be off by several per cent. At room temperature it also tends to lie below its value at 0 K.", "Measured: bulk modulus 15.25 GPa (powder, synchrotron X-ray diffraction to 6.8 GPa)."], "structure": {"cell": {"a": 10.701}, "sites": [["Rb", "8c", 0.25, 0.25, 0.25], ["Te", "4a", 0, 0, 0], ["Br", "24e", 0.2528, 0, 0]], "relaxed_in": "r²SCAN+rVV10", "starting_structure": "a calculated one from the Materials Project"}, "ground_state": {"method": "r²SCAN+rVV10", "program": "dft", "energy_above_hull_meV_per_atom": 0, "band_gap_eV": 2.01, "band_gap_with_spin_orbit_eV": 1.93, "magnetic_order": "none"}, "notes_on_the_results": {"notes": ["With 2% less and more volume (steps of 0.02 in ln V), and the shape and atoms relaxed, the pressure changes by +0.36 and −0.31 GPa, which is a bulk modulus of 16.8 GPa.", "The r²SCAN+rVV10 gap changes by −45 meV when squeezed and by +44 meV when stretched, so dE/d ln V is 2.23 eV and dE/dP is −132.6 meV per GPa.", "The least direct gap changes by −24 meV when squeezed and by +25 meV when stretched, so its dE/d ln V is 1.22 eV and its dE/dP is −72.4 meV per GPa."]}, "run_times": {"this_property": ["r²SCAN+rVV10 relaxation in a fixed cell, 3 runs (9 atoms, 5×5×5 k-mesh): from 16 s (2 steps) to 21 s (3 steps) on 4 vCPUs (Intel Xeon), summing to 57 s.", "r²SCAN+rVV10 single point with band energies, 3 runs (9 atoms, 3×3×3 k-mesh, bands at 10 k-points): 10 s each on 4 vCPUs (Intel Xeon), summing to 30 s.", "Together these used 5.8 vCPU-minutes."]}}